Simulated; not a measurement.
{"series": "Ions by the loss of I from CCl₃₋ₙIₙ, in the gas", "what_changes": "the number of Cl ligands that I replaces, n", "about": "These values are gathered from the members' own records, and the series may have further members that aren't given here. A pair of members is compared in the methods that have both. The methods disagree on it if two put it in opposite orders, each by more than any stated margin, and it's otherwise too close to tell if one is within that margin. Signs are counted likewise. A percentage is null where the mean size is within the margin. Agreement between methods doesn't show that they're right.", "quantities": [{"quantity": "the threshold at 0 K of dissociative attachment, with the electron on what is lost, in eV", "methods_and_checks": ["A threshold is the least energy that an electron has to bring for the parts at rest, with no barrier or resonance calculated, and a negative one means that the step gives out energy. Single points in PySCF, in a triple-zeta basis with diffuse functions (quadruple zeta for CCSD(T)), on ωB97X-D3(BJ) structures, with a shared spin–orbit shift and, unless the value is vertical, zero-point energy. A member may never have been made. Each ion has the lowest form that any start reached. Other isomers weren't searched for, and may lie lower. Thresholds of attachment aren't checked against measurements."], "members": [{"member": "e⁻ + CCl2I → CCl2 + I⁻", "ωB97M-V": -1.42, "PBE0-D3(BJ)": -1.09, "r²SCAN-D4": -1.18, "B2GP-PLYP-D3(BJ)": -1.21, "CCSD(T)": -1.41}, {"member": "e⁻ + CClI2 → CClI + I⁻", "ωB97M-V": -1.21, "PBE0-D3(BJ)": -0.97, "r²SCAN-D4": -1.1, "B2GP-PLYP-D3(BJ)": -1.04, "CCSD(T)": -1.25}, {"member": "e⁻ + CI3 → CI2 + I⁻", "ωB97M-V": -1.05, "PBE0-D3(BJ)": -0.88, "r²SCAN-D4": -1.05, "B2GP-PLYP-D3(BJ)": -0.92, "CCSD(T)": -1.13}], "agreement": {"margin": 0.05, "all methods": {"on_each_member's_sign": {"agree": 3, "disagree": 0}, "on_each_pair's_order": {"agree": 2, "disagree": 0, "too_close_to_tell": 1}}, "PBE0-D3(BJ) against ωB97M-V": {"on_each_member's_sign": {"agree": 3, "disagree": 0}, "on_each_pair's_order": {"agree": 3, "disagree": 0}, "mean_difference": 0.247, "mean_absolute_difference_as_percent_of_the_mean_size": 20.1, "mean_absolute_difference_in_changes_between_members_as_percent_of_their_mean_size": 43.2}, "r²SCAN-D4 against ωB97M-V": {"on_each_member's_sign": {"agree": 3, "disagree": 0}, "on_each_pair's_order": {"agree": 2, "disagree": 0, "too_close_to_tell": 1}, "mean_difference": 0.117, "mean_absolute_difference_as_percent_of_the_mean_size": 9.5, "mean_absolute_difference_in_changes_between_members_as_percent_of_their_mean_size": 64.9}, "B2GP-PLYP-D3(BJ) against ωB97M-V": {"on_each_member's_sign": {"agree": 3, "disagree": 0}, "on_each_pair's_order": {"agree": 3, "disagree": 0}, "mean_difference": 0.17, "mean_absolute_difference_as_percent_of_the_mean_size": 13.9, "mean_absolute_difference_in_changes_between_members_as_percent_of_their_mean_size": 21.6}, "CCSD(T) against ωB97M-V": {"on_each_member's_sign": {"agree": 3, "disagree": 0}, "on_each_pair's_order": {"agree": 3, "disagree": 0}, "mean_difference": -0.0367, "mean_absolute_difference_as_percent_of_the_mean_size": 3.5, "mean_absolute_difference_in_changes_between_members_as_percent_of_their_mean_size": 24.3}}}, {"quantity": "the threshold at 0 K of dissociative ionisation, in eV", "methods_and_checks": ["A threshold is the least energy that an electron has to bring for the parts at rest, with no barrier or resonance calculated, and a negative one means that the step gives out energy. Single points in PySCF, in a triple-zeta basis with diffuse functions (quadruple zeta for CCSD(T)), on ωB97X-D3(BJ) structures, with a shared spin–orbit shift and, unless the value is vertical, zero-point energy. A member may never have been made. Each ion has the lowest form that any start reached. Other isomers weren't searched for, and may lie lower. The check that follows covers only the members that are marked as within it. On 16 measured thresholds of dissociative ionisation (of halomethanes, three hydrides and three carbonyls), ωB97M-V is off by a mean of 0.25 eV (2.1%), which passes the limit of 3% that was set beforehand, as do its trends."], "members": [{"member": "e⁻ + CCl2I → CCl2⁺ + I + 2 e⁻", "ωB97M-V": 10.67, "PBE0-D3(BJ)": 10.84, "r²SCAN-D4": 10.72, "B2GP-PLYP-D3(BJ)": 10.73, "CCSD(T)": 10.77}, {"member": "e⁻ + CClI2 → CClI⁺ + I + 2 e⁻", "ωB97M-V": 10.3, "PBE0-D3(BJ)": 10.41, "r²SCAN-D4": 10.26, "B2GP-PLYP-D3(BJ)": 10.31, "CCSD(T)": 10.3}, {"member": "e⁻ + CI3 → CI2⁺ + I + 2 e⁻", "ωB97M-V": 10.06, "PBE0-D3(BJ)": 10.1, "r²SCAN-D4": 9.92, "B2GP-PLYP-D3(BJ)": 10.0, "CCSD(T)": 9.96}], "agreement": {"margin": 0.05, "all methods": {"on_each_member's_sign": {"agree": 3, "disagree": 0}, "on_each_pair's_order": {"agree": 3, "disagree": 0}}, "PBE0-D3(BJ) against ωB97M-V": {"on_each_member's_sign": {"agree": 3, "disagree": 0}, "on_each_pair's_order": {"agree": 3, "disagree": 0}, "mean_difference": 0.107, "mean_absolute_difference_as_percent_of_the_mean_size": 1.0, "mean_absolute_difference_in_changes_between_members_as_percent_of_their_mean_size": 21.3}, "r²SCAN-D4 against ωB97M-V": {"on_each_member's_sign": {"agree": 3, "disagree": 0}, "on_each_pair's_order": {"agree": 3, "disagree": 0}, "mean_difference": -0.0433, "mean_absolute_difference_as_percent_of_the_mean_size": 0.7, "mean_absolute_difference_in_changes_between_members_as_percent_of_their_mean_size": 31.1}, "B2GP-PLYP-D3(BJ) against ωB97M-V": {"on_each_member's_sign": {"agree": 3, "disagree": 0}, "on_each_pair's_order": {"agree": 3, "disagree": 0}, "mean_difference": 0.00333, "mean_absolute_difference_as_percent_of_the_mean_size": 0.4, "mean_absolute_difference_in_changes_between_members_as_percent_of_their_mean_size": 19.7}, "CCSD(T) against ωB97M-V": {"on_each_member's_sign": {"agree": 3, "disagree": 0}, "on_each_pair's_order": {"agree": 3, "disagree": 0}, "mean_difference": 0.0, "mean_absolute_difference_as_percent_of_the_mean_size": 0.6, "mean_absolute_difference_in_changes_between_members_as_percent_of_their_mean_size": 32.8}}}, {"quantity": "the threshold at 0 K of dissociative attachment, with the electron on what remains, in eV", "methods_and_checks": ["A threshold is the least energy that an electron has to bring for the parts at rest, with no barrier or resonance calculated, and a negative one means that the step gives out energy. Single points in PySCF, in a triple-zeta basis with diffuse functions (quadruple zeta for CCSD(T)), on ωB97X-D3(BJ) structures, with a shared spin–orbit shift and, unless the value is vertical, zero-point energy. A member may never have been made. Each ion has the lowest form that any start reached. Other isomers weren't searched for, and may lie lower. Thresholds of attachment aren't checked against measurements."], "members": [{"member": "e⁻ + CCl2I → CCl2⁻ + I", "ωB97M-V": -0.02, "PBE0-D3(BJ)": 0.19, "r²SCAN-D4": 0.05, "B2GP-PLYP-D3(BJ)": 0.08, "CCSD(T)": -0.03}, {"member": "e⁻ + CClI2 → CClI⁻ + I", "ωB97M-V": -0.21, "PBE0-D3(BJ)": -0.05, "r²SCAN-D4": -0.22, "B2GP-PLYP-D3(BJ)": -0.1, "CCSD(T)": -0.24}, {"member": "e⁻ + CI3 → CI2⁻ + I", "ωB97M-V": -0.34, "PBE0-D3(BJ)": -0.22, "r²SCAN-D4": -0.4, "B2GP-PLYP-D3(BJ)": -0.21, "CCSD(T)": -0.38}], "agreement": {"margin": 0.05, "all methods": {"on_each_member's_sign": {"agree": 1, "disagree": 0, "too_close_to_tell": 2}, "on_each_pair's_order": {"agree": 3, "disagree": 0}}, "PBE0-D3(BJ) against ωB97M-V": {"on_each_member's_sign": {"agree": 1, "disagree": 0, "too_close_to_tell": 2}, "on_each_pair's_order": {"agree": 3, "disagree": 0}, "mean_difference": 0.163, "mean_absolute_difference_as_percent_of_the_mean_size": 86.0, "mean_absolute_difference_in_changes_between_members_as_percent_of_their_mean_size": 28.1}, "r²SCAN-D4 against ωB97M-V": {"on_each_member's_sign": {"agree": 2, "disagree": 0, "too_close_to_tell": 1}, "on_each_pair's_order": {"agree": 3, "disagree": 0}, "mean_difference": 0.0, "mean_absolute_difference_as_percent_of_the_mean_size": 24.6, "mean_absolute_difference_in_changes_between_members_as_percent_of_their_mean_size": 40.6}, "B2GP-PLYP-D3(BJ) against ωB97M-V": {"on_each_member's_sign": {"agree": 2, "disagree": 0, "too_close_to_tell": 1}, "on_each_pair's_order": {"agree": 3, "disagree": 0}, "mean_difference": 0.113, "mean_absolute_difference_as_percent_of_the_mean_size": 59.6, "mean_absolute_difference_in_changes_between_members_as_percent_of_their_mean_size": 9.4}, "CCSD(T) against ωB97M-V": {"on_each_member's_sign": {"agree": 2, "disagree": 0, "too_close_to_tell": 1}, "on_each_pair's_order": {"agree": 3, "disagree": 0}, "mean_difference": -0.0267, "mean_absolute_difference_as_percent_of_the_mean_size": 14.0, "mean_absolute_difference_in_changes_between_members_as_percent_of_their_mean_size": 9.4}}}]}